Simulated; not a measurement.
{"formula": "Bi3CoO7", "space_group": "Ama2", "property": "band gap under pressure", "method": {"name": "r²SCAN+U (U = 2.3 eV on Co), from cells of slightly less and more volume with the shape and atoms relaxed, at 0 K", "program": "dft", "known_error": "In our tests of r²SCAN on nine mostly stiff crystals without moments, the gap's dE/d ln V was on average 1.0 eV from the measured one and its dE/dP 7 meV per GPa, though a soft crystal's error per GPa can be many times that."}, "notes": ["The slopes leave out spin–orbit coupling, which can change them.", "The remaining notes are on the crystal's structure and ground state.", "In a compound of low-spin Fe, Co or Ni without moments, the gap in r²SCAN+U can be too wide as well as too narrow."], "caution": "The crystal's structure or ground state is in some doubt; see the notes after the results.", "values": {"gap_slope_with_pressure_meV_per_GPa": 13.5, "gap_slope_with_log_volume_eV": -1.67, "least_direct_gap_slope_with_log_volume_eV": -1.67, "hydrostatic_bulk_modulus_GPa": 123}, "structure": {"cell": {"a": 7.413, "b": 10.132, "c": 7.723}, "sites": [["Bi", "4a", 0, 0, 0], ["Bi", "4b", 0.25, 0.2004, 0.3363], ["Bi", "4b", 0.25, 0.2466, 0.7947], ["Co", "4a", 0, 0, 0.5805], ["O", "4b", 0.25, 0.067, 0.5838], ["O", "4b", 0.25, 0.1338, 0.0168], ["O", "4b", 0.25, 0.3429, 0.555], ["O", "8c", 0.028, 0.3734, 0.2616], ["O", "8c", 0.0433, 0.3724, 0.8919]], "relaxed_in": "r²SCAN+U (U = 2.3 eV on Co)", "starting_structure": "a calculated one from the Alexandria database"}, "ground_state": {"method": "r²SCAN+U", "program": "dft", "energy_above_hull_meV_per_atom": 86, "band_gap_eV": 0.67, "band_gap_with_spin_orbit_eV": 0.67, "magnetic_order": "none"}, "notes_on_the_results": {"notes": ["With 2% less and more volume (steps of 0.02 in ln V), and the shape and atoms relaxed, the pressure changes by +2.65 and −2.29 GPa, which is a bulk modulus of 123 GPa. Each 1% of volume changes a by 0.25%, b by 0.40% and c by 0.34%.", "The r²SCAN+U gap changes by +35 meV when squeezed and by −32 meV when stretched, so dE/d ln V is −1.67 eV and dE/dP is 13.5 meV per GPa.", "The gap stays direct, so the least direct gap has nearly the same slope.", "The remaining notes are on the crystal's structure and ground state.", "The crystal's relaxation moved far from the starting structure.", "The crystal's relaxation began in space group C222_1 with 22 atoms in the primitive cell, and didn't keep that symmetry."]}, "run_times": {"this_property": ["r²SCAN+U relaxation in a fixed cell, 9 runs (22 atoms, 144 k-points): from 37 s (1 step) to 2.6 min (8 steps) on 16 vCPUs (AMD EPYC), summing to 16 min.", "r²SCAN+U single point with band energies, 3 runs (22 atoms, 144 k-points, bands at 38 k-points): 30 to 37 s each on 16 vCPUs (AMD EPYC), summing to 1.7 min.", "Together these used 4.6 vCPU-hours."]}}